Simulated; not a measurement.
{"formula": "Ba12Pd6Sn", "space_group": "Im-3", "property": "relaxed structure and formation energy", "method": {"name": "r²SCAN", "program": "dft", "known_error": "On alloys and other crystals with few anions or none in our tests, it missed measured formation enthalpies by 0.05 eV per atom and volumes by 1.5% on average. Its competing phases and elements may have used any of our builds. Put on one zero, their energies agreed within 0.13 meV per atom in nine of ten, but about one magnetic run in fifty ended in another state."}, "notes": ["A learned potential took the relaxation's first steps, and DFT finished it. No distortion of lower symmetry was looked for, except any that an order of spins or orbitals brings, so the crystal may be unstable against one.", "In our tests the cohesive energies of 22 transition metals missed by 0.4 eV per atom on average, and a compound carries its elements' errors in proportion.", "The states at the Fermi level are averaged over about 0.1 eV.", "The formation energy is relative to bcc Ba, fcc Pd (ferromagnetic in r²SCAN, unlike the real metal; the moments lower that metal by about 10 meV per Pd atom) and grey Sn.", "Our list of phases has no other structure of this formula, so none was compared.", "r²SCAN puts grey tin, the reference for Sn, about 0.1 eV per atom too far below white tin, the metal (against the real difference in Mehl et al., arXiv:2010.07168). So a metal's formation energy can be about 0.1 eV too high for each Sn atom, as our fit to measured intermetallics also finds, with a wide scatter. That changes its energy above the hull only where elemental Sn is a competing phase."], "structure": {"cell": {"a": 11.393}, "sites": [["Ba", "24g", 0, 0.1794, 0.3087], ["Pd", "12e", 0.1205, 0, 0.5], ["Sn", "2a", 0, 0, 0]], "relaxed_in": "r²SCAN", "before_relaxation": {"source": "a calculated one from the Alexandria database", "space_group": "Im-3", "cell": {"a": 11.488}, "sites": [["Ba", "24g", 0, 0.1798, 0.3071], ["Pd", "12e", 0.1201, 0, 0.5], ["Sn", "2a", 0, 0, 0]]}}, "values": {"formation_energy_eV_per_atom": -0.49, "energy_above_hull_meV_per_atom": 41, "cohesive_energy_eV_per_atom": 3.24, "band_gap_eV": 0.0, "states_at_fermi_level_per_eV_per_atom": 0.66, "unenhanced_sommerfeld_coefficient_mJ_per_K2_per_mol_of_atoms": 1.56, "density_g_per_cm3": 5.4, "volume_Å3_per_atom": 38.91, "magnetic_order": "antiferromagnetic", "kind_of_order_is_decided_in_this_method": true, "net_moment_μB_per_formula_unit": 0.0, "dimensions_of_bonding": 3, "is_polar": false, "nearest_neighbours_Å": {"Pd–Pd": 2.75, "Ba–Pd": 3.15, "Ba–Sn": 4.07}, "neighbours": {"Ba": "3 Pd (1 at 3.15 and 2 at 3.29 Å), 1 Sn at 4.07 Å and 1 Ba at 4.09 Å", "Pd": "1 Pd at 2.75 Å and 6 Ba (2 at 3.15 and 4 at 3.29 Å)", "Sn": "12 Ba at 4.07 Å [icosahedron]"}, "lowest_mixture_of_other_formulas": [{"formula": "Ba2Pd", "space_group": "R3m", "share_of_atoms": 0.632, "formation_energy_eV_per_atom": -0.452, "structure_is_from": "OQMD"}, {"formula": "BaPd", "space_group": "P6_3/mmc", "share_of_atoms": 0.21, "formation_energy_eV_per_atom": -0.589, "structure_is_from": "the Materials Project"}, {"formula": "Ba2Sn", "space_group": "Pnma", "share_of_atoms": 0.158, "formation_energy_eV_per_atom": -0.769, "structure_is_from": "the Materials Project"}], "energy_above_that_mixture_meV_per_atom": 41}, "notes_on_the_results": {"notes": ["The hull is built from a list of measured and predicted phases of these elements, in the same method. Most of those were relaxed by a learned potential and then loosely by DFT, which in a few left the potential's cell as it was. Unlike the crystal, the competing phases and elements weren't searched for opposed orders of spins that no one atom holds, which could lower some of them.", "Each spin is spread over several atoms or lies between them. The spin density's absolute value adds up to 2.73 μB per formula unit, and the moments within atomic spheres, without their signs, to 0.17. The state that counts as parallel spins has a net moment of 1.00 μB per formula unit, though part of that state's own spin density is opposed, so that its absolute value adds up to 2.88. DFT often gives a metal weak moments that the real one lacks, so this one's may not be real.", "Its bands and formation energy have no values with spin–orbit coupling, since the run with it ended with other moments than the run without, which may or may not be the coupling's doing. Those runs have no gap, with the coupling or without it."]}, "run_times": {"relaxation_and_ground_state": ["The learned potential PET-MAD, first guess at the structure, which DFT may not use (19 atoms): 14 s on 4 vCPUs (AMD EPYC).", "r²SCAN single point, 2 runs (19 atoms): 18 s (4×4×4 k-mesh, light settings) and 23 s (3×3×3 k-mesh, spin-polarised) on 4 vCPUs (Intel Xeon).", "r²SCAN single point, 7 runs (spin-polarised, light settings): from 18 s to 99 s (both of those: 19 atoms, 4×4×4 k-mesh) on 16 vCPUs (Intel Xeon), summing to 5.9 min.", "r²SCAN relaxation, 6 runs (19 atoms): from 12 s (5×5×5 k-mesh, 2 steps) to 1.9 min (5×5×5 k-mesh, spin-polarised, 5 steps) on 16 vCPUs (Intel Xeon), summing to 3.8 min.", "r²SCAN single point, 9 runs (spin-polarised): from 45 s (19 atoms, 32 k-points, light settings) to 5.6 min (38 atoms, 16 k-points, light settings) on 4 vCPUs (Intel Xeon), summing to 31 min.", "r²SCAN single point, 3 runs (19 atoms, spin-polarised): from 3.6 min (7×7×7 k-mesh) to 13 min (5×5×5 k-mesh) on 16 vCPUs (Intel Xeon), summing to 27 min.", "r²SCAN single point (19 atoms, 7×7×7 k-mesh, spin-polarised): 98 min on 16 vCPUs (Intel Xeon).", "r²SCAN relaxation (19 atoms, 5×5×5 k-mesh, spin-polarised, 4 steps): 6.5 min on 16 vCPUs (Intel Xeon).", "r²SCAN single point with band energies (19 atoms, 5×5×5 k-mesh, bands at 228 k-points, spin-polarised): 7.3 min on 16 vCPUs (Intel Xeon).", "r²SCAN single point with density of states (19 atoms, 3×3×3 k-mesh, 6×6×6 k-mesh for the density of states, spin-polarised): 96 s on 16 vCPUs (Intel Xeon).", "r²SCAN+SOC single point with density of states (19 atoms, 3×3×3 k-mesh, 6×6×6 k-mesh for the density of states): 29 min on 16 vCPUs (Intel Xeon).", "Together these used 50 vCPU-hours."]}}